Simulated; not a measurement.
{"formula": "Nb4SiBi2", "space_group": "I4/mcm", "property": "optical response and colour of a metal", "method": {"name": "r²SCAN", "program": "dft", "known_error": "In our tests on 21 metals, its reflectance near 633 nm missed the measured one by 4 percentage points in the median, but by 19 to 28 in copper, TiN and AuAl₂, and in an earlier test by 38 in VN."}, "notes": ["The spectrum is that of independent particles, without local fields or spin–orbit coupling. The free electrons' damping isn't calculated, but taken as 0.1 eV. The transitions between bands are smeared by 0.1 eV, and their lifetimes, which would smooth peaks and dips, are left out.", "A reflectance is a flat surface's at normal incidence, and the colour is that of its mirror reflection in daylight. They and ε are means over polarisations. The film is free-standing and has that mean ε, and the sunlight is AM1.5G. The sphere is far smaller than the wavelength, and a value for a range is a mean over photon energy.", "The lowest plasmon is taken as the first energy at which ε₁ rises through zero with an ε₂ under 2, or under 5 if that zero is sharp. The strongest peak of energy loss can lie far higher. Over 8 eV ε₁ often grazes zero, so the plasmon can be many eV wide, and another zero could have counted. Its energy hasn't been tested against measurement."], "values": {"unscreened_plasma_energy_of_free_electrons_eV": 3.12, "least_unscreened_plasma_energy_over_polarisations_eV": 2.57, "polarisation_of_plasmon_and_onset": "along c", "lowest_plasmon_eV": 19.06, "interband_onset_eV": null, "reflectance_percent": {"450 nm": 49, "550 nm": 53, "633 nm": 52, "650 nm": 52}, "permittivity_at_633_nm": {"ε1": 8.2, "ε2": 23}, "interband_ε2": {"0.5 eV": 38, "0.75 eV": 30, "1 eV": 28, "1.25 eV": 24, "1.5 eV": 25, "2 eV": 23, "3 eV": 19, "5 eV": 13}, "colour_CIELAB": {"L*": 77, "a*": 0, "b*": 3, "C*": 3}, "sunlight_absorbed_by_an_opaque_piece_percent": 46, "daylight_through_a_10_nm_film_percent": 20, "width_of_hyperbolic_range_eV": 0.0, "absorption_of_a_small_sphere_in_water_um2_per_um3": {"400 to 700 nm": 11, "700 to 1350 nm": 4.3}, "mean_interband_ε2_from_800_to_2500_nm": 28}, "structure": {"cell": {"a": 10.652, "c": 4.933}, "sites": [["Nb", "16k", 0.0846, 0.1992, 0], ["Si", "4a", 0, 0, 0.25], ["Bi", "8h", 0.1374, 0.6374, 0]], "relaxed_in": "r²SCAN", "starting_structure": "a guess, made by putting other elements into another crystal's structure, and relaxing or resizing it with learned potentials"}, "ground_state": {"method": "r²SCAN", "program": "dft", "energy_above_hull_meV_per_atom": 0, "magnetic_order": "none"}, "notes_on_the_results": {"notes": ["The free electrons' plasma energy is 3.12 eV (2.6 across c and 4.0 along c). The plasmon is given for light polarised along c, where the crystal conducts best. That polarisation's ε₁ first rises through zero at 0.81 eV, but with an ε₂ of 19 that is too damped to count as a plasmon. The lowest zero that is sharp, or has little loss, is the plasmon at 19.06 eV.", "For light polarised along c, the ε₂ of the transitions between bands is already over 1 at 0.3 eV, the lowest energy that is looked at, so no onset is given. A clear window, in which it stays under 1 just above the plasmon, is looked for only where the plasmon lies under 5 eV.", "At 633 nm, depending on the polarisation, it reflects 53% across c and 50% along c, a contrast of 2 points by the unrounded values.", "The absorption of a small sphere of it in water has no strong, clear peak between 0.5 and 5 eV, but rises to 39 μm² per μm³ by 5 eV. The sphere's plasmon needs ε₁ near −3.5 and a small ε₂.", "From 0.52 eV to 0.81 eV, ε₁ is negative for one polarisation and positive for another, and that is the widest of several such stretches. But to count as hyperbolic it has to be larger in size than ε₂ in both, and no such range is 0.05 eV wide. Within that stretch it comes nearest at 0.72 eV, where ε is 12 + 40i across c and −10 + 19i along c."]}, "run_times": {"this_property": ["r²SCAN single point with independent-particle optics (14 atoms, 192 k-points, 209 bands, k·p interpolation between the k-points): 73 s on 4 vCPUs (AMD EPYC)."]}}